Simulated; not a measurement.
{"material": "amorphous SiO₂/largely crystalline HfO₂ with an oxide layer of 75% P and 25% Y", "family": "dipole layers between amorphous silica and largely crystalline hafnia", "design": {"dopant": "P", "codopant": "Y", "share": 25}, "added_cations_1e14_per_cm2": {"P": 5.44, "Y": 1.81}, "method": "Learned potentials made this structure. NEP89 quenched the two films, and PET-MAD relaxed them, and then, with every mass set to 25 u, melted the middle of the stack at 5000 K, held it at 3200 K for 4.5 ps, cooled it to 1400 K in 9 ps and then to 100 K, and relaxed it. r²SCAN at 500 eV (PAW, Γ point, dipole correction) then relaxed it for up to 12 steps, towards 0.12 eV/Å. Atoms tagged 0 stayed where the potentials put them, and those tagged 2 moved as one body. The undoped stacks' and crystalline oxides' values were calculated beforehand in the DFT code, with the same PAW files. A threshold shift is the vacuum step of a blank, which is the same stack with a layer of HfO₂, less this stack's. Each film's order is measured by the strongest Bragg peak of its outermost 12 cations, which is 1 in a perfect crystal. With only that many atoms, even a glass has a sizeable peak by chance. They are mostly atoms that are held during the melt, so either film can be less ordered nearer the layer. A cell counts only if a chain of bonds to oxygen joins the silica to the hafnia. By our own rule, a bond is within 1.25 times the sum of two covalent radii, or 3.1 Å for Ag, Cd, Hg, Tl, Pb, Bi and Po. This test wasn't applied to the blank's cells, or to those of the check against measurements. In trials with P alone, no chain of bonds joined the silica to the hafnia in 3 of 16 cells. The shift of such a cell is that of two separate faces with the oxide between them, and not of a bonded gate stack.", "check_against_measurements": "This method missed its check: for six elements, differences between mean shifts were 0.32 V off, where 0.25 was allowed and predicting no change gives 0.44. That supports a large change's direction, and not its size. The other quantities are unchecked. No measured shift was compared for P. Measured with Y alone, in other stacks: −0.14 V for 0.1 nm of its oxide, and −0.22 V for 0.7 nm (Zheng et al., IEEE Transactions on Electron Devices, 2022).", "limits": "There is no silicon channel, gate metal or fixed charge, and the layer was put at the interface by hand. The potentials have no explicit long-range electrostatics. PET-MAD's energies favour large dipoles more than r²SCAN's do, so it probably exaggerates differences between layers. The slab's free faces can set its gap. The melt's height is fixed by an assumed volume for each oxide, which the added thickness mostly repeats.", "zero_of_the_shifts": "The blank only adds HfO₂ to HfO₂, which should shift nothing, yet its vacuum step lies 0.26 ± 0.05 V from that of the stack with no layer, for an unknown cause. So the zero of these shifts is unsure by about that much, and those from the blank were mostly more negative than the measured ones.", "threshold_shift_of_all_cells_V": {"mean": -0.42, "standard_error": 0.111, "cells": 114, "mean_from_the_stack_with_no_layer": -0.139}, "r2SCAN": {"vacuum_step_hafnia_less_silica_eV": -1.778, "slab_gap_eV": 3.412, "highest_filled_state_shares": {"Si": 0.0, "O": 0.96, "Hf": 0.01, "P": 0.02, "Y": 0.01}, "lowest_empty_state_shares": {"Si": 0.0, "O": 0.4, "Hf": 0.6, "P": 0.0, "Y": 0.0}, "threshold_shift_V": 0.511, "largest_force_left_eV_per_angstrom": 0.087, "dopants": {"P": {"effective_coordination_number": 3.9, "oxygen_bond_angstrom": 1.537, "share_of_its_oxygens_on_Si": 0.17, "share_of_its_oxygens_on_Hf": 0.57}, "Y": {"effective_coordination_number": 5.91, "oxygen_bond_angstrom": 2.302, "share_of_its_oxygens_on_Si": 0.23, "share_of_its_oxygens_on_Hf": 0.46}}, "strongest_Bragg_peak_of_the_outermost": {"Hf": 1.0, "Si": 0.68}, "fewest_bonds_to_cut_to_part_the_films": 5, "Si_O_Si_bridges": 43, "oxygens_on_one_Si": 10, "O_O_bonds": 0}, "structure_from_the_learned_potentials": {"cell_angstrom": [10.5, 10.5, 30.0], "elements": "Si O Si O O O O O O Si O O Si O O O Si O O O Si O O O Si O O O O O Si O Si Si Si Si Si Si O O O O O Si Si O O O Si O O Si O Si Si O O Si O Si O O O O Si O O O O O Si O O O O Hf O O O O Hf O O Hf O Hf Hf O O O O O Hf O Hf O Hf O Hf Hf Hf O Hf O Hf O Hf O Hf O O Hf O O Hf O Hf O O O O O O Hf Hf Hf Hf O O O O Hf O O O O O O O O O Hf O O O O O P Y O O O P O O O O P P O O O P Y O O O P O O", "tags": "11010110011110111000000011111010111100011100100100101001100110111001000112222112122212121111211211121212221122211211221112111221122222221111221211111111111111111111111111", "positions_angstrom": [[8.501, 6.924, 12.229], [7.602, 0.238, 12.226], [9.562, 9.841, 6.468], [9.932, 6.785, 11.359], [8.583, 8.67, 5.86], [2.405, 4.862, 11.768], [0.135, 1.614, 14.289], [3.155, 3.699, 8.023], [9.185, 4.072, 5.763], [3.943, 5.308, 11.473], [2.301, 10.222, 10.205], [0.376, 9.19, 11.612], [7.694, 8.417, 9.669], [2.905, 9.26, 7.756], [3.965, 8.276, 10.03], [5.663, 3.208, 9.767], [2.624, 8.882, 9.313], [1.441, 1.63, 7.459], [7.373, 2.01, 5.943], [2.531, 6.176, 7.473], [7.741, 3.559, 6.394], [5.068, 5.57, 7.753], [2.299, 7.861, 5.533], [6.284, 1.317, 8.214], [1.822, 9.841, 11.724], [1.202, 3.212, 9.76], [9.304, 8.673, 9.607], [4.922, 4.079, 11.986], [5.394, 1.21, 11.416], [8.574, 0.166, 7.485], [6.273, 10.317, 11.438], [7.752, 3.458, 8.05], [4.204, 8.224, 11.66], [6.956, 2.511, 9.098], [4.855, 2.694, 11.072], [8.281, 1.657, 11.82], [7.122, 0.737, 6.958], [2.515, 6.272, 5.856], [0.587, 4.054, 7.479], [2.882, 8.828, 12.377], [7.934, 2.817, 12.81], [3.8, 5.487, 9.868], [2.121, 0.061, 5.555], [1.067, 1.28, 5.89], [1.372, 8.684, 17.509], [4.037, 5.784, 5.379], [10.129, 0.573, 5.556], [1.352, 7.863, 9.603], [3.575, 5.255, 8.307], [0.416, 9.106, 6.98], [8.003, 5.719, 13.117], [7.108, 8.424, 6.559], [8.809, 8.292, 13.204], [5.492, 5.781, 6.192], [1.964, 9.177, 6.43], [6.758, 9.716, 9.999], [5.42, 9.152, 12.143], [1.657, 3.068, 8.195], [7.347, 8.009, 8.118], [1.96, 3.427, 11.171], [7.494, 7.403, 10.959], [6.373, 9.893, 6.4], [4.411, 6.69, 12.129], [3.256, 2.479, 10.951], [10.496, 8.057, 10.519], [0.985, 2.749, 5.181], [1.237, 5.369, 5.307], [7.972, 2.01, 10.253], [6.233, 7.219, 5.926], [6.572, 4.59, 5.866], [0.334, 4.105, 5.878], [7.847, 2.203, 21.189], [8.323, 5.147, 17.835], [2.343, 8.221, 22.999], [0.58, 3.288, 24.814], [4.092, 7.108, 23.285], [5.837, 5.701, 22.8], [9.459, 7.717, 19.17], [3.78, 10.208, 20.331], [7.596, 0.481, 24.751], [5.52, 8.923, 20.747], [4.088, 3.292, 24.812], [0.586, 0.479, 24.756], [4.085, 1.857, 23.287], [8.686, 3.327, 16.22], [0.592, 7.105, 23.292], [0.841, 6.532, 19.221], [7.584, 3.291, 24.81], [4.153, 2.286, 21.192], [7.447, 7.862, 20.981], [0.61, 2.863, 21.216], [0.696, 7.491, 21.153], [9.334, 4.44, 24.387], [8.677, 10.219, 19.507], [5.7, 3.982, 20.923], [2.33, 0.444, 22.802], [9.503, 8.982, 20.777], [7.49, 1.003, 17.347], [9.31, 3.67, 20.911], [2.334, 4.44, 24.387], [2.248, 9.134, 20.988], [5.836, 2.972, 22.992], [0.737, 0.182, 15.778], [4.084, 5.732, 24.753], [0.582, 1.854, 23.285], [4.098, 8.54, 24.814], [7.617, 1.368, 19.32], [0.566, 10.124, 20.962], [5.837, 4.442, 24.381], [7.591, 8.54, 24.812], [5.842, 8.224, 22.99], [8.033, 6.272, 19.502], [9.852, 5.35, 19.991], [9.335, 5.7, 22.806], [2.504, 3.563, 20.729], [0.999, 7.118, 17.327], [9.345, 9.693, 24.383], [9.345, 8.222, 22.998], [4.006, 4.828, 20.994], [2.663, 2.371, 19.078], [6.113, 0.119, 19.812], [0.596, 8.537, 24.819], [6.358, 9.852, 16.032], [4.434, 1.317, 19.231], [2.087, 3.518, 17.413], [7.587, 1.856, 23.281], [5.845, 9.69, 24.382], [7.57, 4.829, 20.909], [3.977, 7.819, 21.313], [5.839, 0.448, 22.8], [7.583, 5.733, 24.759], [7.592, 7.108, 23.286], [4.088, 0.481, 24.755], [2.333, 2.968, 23.002], [9.34, 0.447, 22.795], [2.328, 5.696, 22.804], [2.266, 9.532, 16.482], [6.265, 1.882, 15.303], [0.014, 9.674, 17.406], [1.973, 4.876, 19.243], [0.586, 5.729, 24.764], [2.343, 9.69, 24.387], [5.953, 2.713, 19.375], [9.334, 2.975, 22.993], [1.898, 8.489, 19.084], [0.984, 3.019, 12.413], [1.71, 0.685, 12.632], [6.21, 0.826, 16.369], [8.26, 9.185, 17.132], [6.978, 7.349, 17.851], [9.016, 2.97, 18.829], [4.257, 3.84, 17.551], [9.488, 8.702, 14.557], [5.441, 4.771, 15.422], [5.902, 5.776, 19.302], [4.968, 0.999, 17.326], [4.623, 6.36, 17.167], [5.564, 6.887, 18.285], [9.176, 3.92, 17.506], [9.897, 1.258, 11.854], [9.032, 7.721, 15.632], [0.162, 4.282, 17.467], [0.491, 1.635, 12.856], [7.336, 3.952, 14.464], [4.943, 8.102, 18.94], [0.503, 8.96, 14.421], [2.888, 4.904, 15.966], [4.349, 4.88, 16.437], [9.082, 10.109, 15.163], [1.522, 1.876, 16.554]]}, "structure_after_r2SCAN": {"cell_angstrom": [10.5, 10.5, 30.0], "elements": "Si O Si O O O O O O Si O O Si O O O Si O O O Si O O O Si O O O O O Si O Si Si Si Si Si Si O O O O O Si Si O O O Si O O Si O Si Si O O Si O Si O O O O Si O O O O O Si O O O O Hf O O O O Hf O O Hf O Hf Hf O O O O O Hf O Hf O Hf O Hf Hf Hf O Hf O Hf O Hf O Hf O O Hf O O Hf O Hf O O O O O O Hf Hf Hf Hf O O O O Hf O O O O O O O O O Hf O O O O O P Y O O O P O O O O P P O O O P Y O O O P O O", "tags": "11010110011110111000000011111010111100011100100100101001100110111001000112222112122212121111211211121212221122211211221112111221122222221111221211111111111111111111111111", "positions_angstrom": [[8.39, 6.932, 12.116], [7.626, 0.267, 12.178], [9.562, 9.841, 6.468], [9.856, 6.794, 11.309], [8.583, 8.67, 5.86], [2.432, 4.902, 11.793], [-0.169, 1.705, 14.094], [3.155, 3.699, 8.023], [9.185, 4.072, 5.763], [3.96, 5.355, 11.475], [2.25, 10.255, 10.212], [0.349, 9.185, 11.62], [7.663, 8.459, 9.642], [2.905, 9.26, 7.756], [3.926, 8.32, 10.055], [5.635, 3.238, 9.749], [2.591, 8.913, 9.319], [1.441, 1.63, 7.459], [7.373, 2.01, 5.943], [2.531, 6.176, 7.473], [7.741, 3.559, 6.394], [5.068, 5.57, 7.753], [2.299, 7.861, 5.533], [6.284, 1.317, 8.214], [1.776, 9.871, 11.733], [1.226, 3.244, 9.763], [9.269, 8.734, 9.618], [4.966, 4.127, 11.996], [5.402, 1.244, 11.409], [8.574, 0.166, 7.485], [6.274, 10.348, 11.424], [7.752, 3.458, 8.05], [4.186, 8.283, 11.68], [6.918, 2.533, 9.071], [4.868, 2.728, 11.076], [8.262, 1.689, 11.728], [7.122, 0.737, 6.958], [2.515, 6.272, 5.856], [0.587, 4.054, 7.479], [2.875, 8.913, 12.403], [7.875, 2.864, 12.679], [3.799, 5.501, 9.87], [2.121, 0.061, 5.555], [1.067, 1.28, 5.89], [1.061, 8.85, 17.249], [4.037, 5.784, 5.379], [10.129, 0.573, 5.556], [1.316, 7.893, 9.594], [3.575, 5.255, 8.307], [0.416, 9.106, 6.98], [7.824, 5.745, 12.982], [7.108, 8.424, 6.559], [8.635, 8.315, 13.054], [5.492, 5.781, 6.192], [1.964, 9.177, 6.43], [6.726, 9.751, 9.977], [5.424, 9.192, 12.147], [1.657, 3.068, 8.195], [7.347, 8.009, 8.118], [1.977, 3.483, 11.169], [7.404, 7.387, 10.85], [6.373, 9.893, 6.4], [4.391, 6.744, 12.138], [3.268, 2.524, 10.999], [10.453, 8.079, 10.507], [0.985, 2.749, 5.181], [1.237, 5.369, 5.307], [7.945, 2.0, 10.174], [6.233, 7.219, 5.926], [6.572, 4.59, 5.866], [0.334, 4.105, 5.878], [7.409, 2.431, 20.869], [7.908, 5.356, 17.534], [1.892, 8.551, 22.685], [0.129, 3.617, 24.5], [3.641, 7.437, 22.971], [5.386, 6.03, 22.486], [9.034, 7.936, 18.847], [3.343, 10.468, 20.018], [7.145, 0.81, 24.437], [5.073, 9.177, 20.415], [3.637, 3.621, 24.498], [0.135, 0.808, 24.442], [3.634, 2.186, 22.973], [8.218, 3.51, 15.931], [0.141, 7.434, 22.978], [0.415, 6.757, 18.951], [7.132, 3.62, 24.496], [3.721, 2.543, 20.873], [7.018, 8.12, 20.678], [0.164, 3.096, 20.911], [0.243, 7.75, 20.854], [8.883, 4.77, 24.073], [8.236, 10.438, 19.155], [5.248, 4.239, 20.579], [1.879, 0.774, 22.488], [9.06, 9.214, 20.44], [7.059, 1.217, 17.026], [8.863, 3.89, 20.577], [1.883, 4.769, 24.073], [1.81, 9.409, 20.682], [5.384, 3.302, 22.678], [0.458, 0.338, 15.572], [3.633, 6.061, 24.439], [0.131, 2.184, 22.971], [3.647, 8.869, 24.5], [7.178, 1.596, 18.994], [0.113, 10.367, 20.631], [5.386, 4.771, 24.067], [7.14, 8.87, 24.498], [5.391, 8.554, 22.676], [7.602, 6.491, 19.186], [9.412, 5.571, 19.68], [8.884, 6.03, 22.492], [2.062, 3.788, 20.409], [0.669, 7.291, 17.062], [8.894, 10.022, 24.069], [8.894, 8.552, 22.684], [3.548, 5.074, 20.68], [2.24, 2.612, 18.761], [5.678, 0.357, 19.49], [0.145, 8.866, 24.505], [5.965, 10.023, 15.74], [3.998, 1.561, 18.889], [1.68, 3.761, 17.09], [7.136, 2.186, 22.967], [5.394, 10.019, 24.068], [7.135, 5.057, 20.605], [3.526, 8.09, 21.0], [5.388, 0.777, 22.486], [7.132, 6.062, 24.445], [7.14, 7.437, 22.972], [3.637, 0.81, 24.441], [1.882, 3.298, 22.688], [8.889, 0.776, 22.481], [1.877, 6.026, 22.49], [1.998, 9.716, 16.28], [5.826, 2.027, 14.958], [-0.29, 9.85, 17.179], [1.513, 5.088, 18.938], [0.135, 6.059, 24.45], [1.892, 10.019, 24.073], [5.52, 2.942, 19.056], [8.883, 3.304, 22.68], [1.538, 8.664, 18.824], [0.978, 3.074, 12.387], [1.6, 0.714, 12.657], [5.793, 0.997, 16.05], [7.883, 9.397, 16.869], [6.559, 7.574, 17.552], [8.589, 3.179, 18.514], [3.855, 4.093, 17.281], [9.236, 8.786, 14.417], [5.065, 4.968, 15.148], [5.466, 6.012, 18.993], [4.549, 1.193, 17.0], [4.213, 6.595, 16.846], [5.141, 7.124, 17.968], [8.743, 4.122, 17.189], [9.895, 1.354, 11.632], [8.72, 7.852, 15.502], [-0.268, 4.446, 17.119], [0.394, 1.706, 12.731], [6.931, 4.049, 14.142], [4.519, 8.339, 18.62], [0.251, 9.025, 14.334], [2.508, 5.106, 15.632], [3.957, 5.098, 16.135], [8.783, 10.212, 14.921], [1.22, 2.072, 16.29]]}, "notes_on_the_results": {"note": "This is one small cell. Its step scatters from cell to cell by 0.6 to 1.2 V, depending on the layer, so only the mean of many is a prediction. A state's shares are as the DFT code divides it among the atoms, and another division would give other shares. In 26 of the 114 cells in the mean, cutting 3 bonds or fewer would part the two films. The other 88 have a mean shift of −0.44 ± 0.13 V."}, "run_times": ["melt and quench of 2 cells with the learned potential PET-MAD, 64 runs (170 atoms): 2,610 to 5,539 s each on 4 vCPUs (AMD EPYC, Intel Xeon).", "r²SCAN relaxation, 128 runs (170 atoms): 126 to 662 s each on 16 vCPUs (AMD EPYC, Intel Xeon).", "HSE06 single point, 3 runs (170 atoms): 481 to 887 s each on 16 vCPUs (AMD EPYC, Intel Xeon)."]}